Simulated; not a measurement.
{"formula": "SrY2Se4", "space_group": "Pnma", "property": "electric field gradients and quadrupole couplings", "method": {"name": "r²SCAN+rVV10", "program": "dft", "known_error": "In our tests on 74 crystals, 83 quadrupole couplings of various elements lay typically 10% from the measured ones, and within 25% four times in five, though small ones can be far off."}, "notes": ["The gradients are for atoms at rest. Vzz is the tensor's principal value of largest size. A coupling is the size of eQVzz/h, for the isotope's tabulated quadrupole moment Q (Stone, IAEA, INDC(NDS)-0833, 2021). A site's number counts its element's sites in the structure's order.", "The remaining notes are on the crystal's structure and ground state.", "The gap in r²SCAN+rVV10 is typically 20 to 30% too narrow, by our tests."], "caution": "Some of these results are doubtful; see the notes after them.", "structure": {"cell": {"a": 12.524, "b": 4.127, "c": 14.901}, "sites": [["Sr", "4c", 0.2409, 0.25, 0.1648], ["Y", "4c", 0.0643, 0.25, 0.3896], ["Y", "4c", 0.0826, 0.25, 0.9017], ["Se", "4c", 0.09, 0.25, 0.5782], ["Se", "4c", 0.2939, 0.25, 0.8265], ["Se", "4c", 0.3692, 0.25, 0.5298], ["Se", "4c", 0.4747, 0.25, 0.2843]], "relaxed_in": "r²SCAN+rVV10", "starting_structure": "a calculated one from the Materials Project"}, "values": {"sites": {"Sr": {"Vzz_1e21_V_per_m2": 0.42, "asymmetry": 0.54, "Vzz_axis": "at 54° to its shortest bond (to Se)", "isotope": "87Sr", "quadrupole_coupling_size_MHz": 3.11, "highest_NQR_line_MHz": 0.506}, "Y1": {"Vzz_1e21_V_per_m2": -2.63, "asymmetry": 0.84}, "Y2": {"Vzz_1e21_V_per_m2": 0.69, "asymmetry": 0.7}, "Se1": {"Vzz_1e21_V_per_m2": -3.88, "asymmetry": 0.54}, "Se2": {"Vzz_1e21_V_per_m2": -3.2, "asymmetry": 0.12}, "Se3": {"Vzz_1e21_V_per_m2": -2.5, "asymmetry": 0.01}, "Se4": {"Vzz_1e21_V_per_m2": -4.54, "asymmetry": 0.4}}}, "ground_state": {"method": "r²SCAN+rVV10", "program": "dft", "energy_above_hull_meV_per_atom": 0, "magnetic_order": "none"}, "notes_on_the_results": {"notes": ["Where the asymmetry is near 1, Vzz's sign and axis say little."]}, "run_times": {"this_property": ["r²SCAN+rVV10 single point with electric field gradients (28 atoms, 60 k-points): 28 s on 16 vCPUs (AMD EPYC)."]}}